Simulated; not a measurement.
{"formula": "Zr3Au2Zn7", "space_group": "R-3m", "property": "Mössbauer parameters", "of": {"nucleus": "197Au"}, "method": {"name": "r²SCAN", "program": "dft", "known_error": "Those of linear gold(I) were 11 to 38% too small, and those of square-planar gold(III) up to 1.9 mm/s off, most of all where the measured one is near zero. These runs use the DFT code's usual PAW data, as the ground state did."}, "notes": ["The hyperfine field rests on the calculated magnetic order, leaves out its orbital and dipolar parts, which can be as large, and isn't given as a value. It has hardly been tested at this nucleus, and may be several times off.", "Spin–orbit coupling is left out, which can move the gradients at and beside Au. In our tests it moved some heavy elements' by next to nothing, and Bi's in Bi₂Se₃ by over half.", "The gradients are those of the magnetic state, whose order, uneven filling of the orbitals or slight distortion can give a site a gradient or an asymmetry that the structure's symmetry forbids.", "The line was fitted to shifts from −1.47 to +2.45 mm/s, so one outside that range may be further off.", "The remaining notes are on the crystal's structure and ground state.", "r²SCAN can give a metal moments that are too large, or that the real one lacks, and can choose the wrong order."], "structure": {"cell": {"a": 5.194, "c": 25.62}, "sites": [["Zr", "3a", 0, 0, 0], ["Zr", "6c", 0, 0, 0.1453], ["Au", "6c", 0, 0, 0.3353], ["Zn", "3b", 0, 0, 0.5], ["Zn", "18h", 0.1633, 0.8367, 0.2469]], "relaxed_in": "r²SCAN", "starting_structure": "a calculated one from the Alexandria database"}, "values": {"sites": {"Au": {"isomer_shift_mm_per_s": null, "quadrupole_splitting_mm_per_s": -0.75, "Vzz_1e21_V_per_m2": -7.07, "asymmetry": 0, "Vzz_axis": "along c", "contact_hyperfine_field_T": null}}}, "ground_state": {"method": "r²SCAN", "program": "dft", "energy_above_hull_meV_per_atom": 34, "magnetic_order": "ferromagnetic"}, "notes_on_the_results": {"notes": ["The parameters are for atoms at rest. Velocities are for the γ ray of 77.3 keV. The splitting has the sign of eQVzz, for the ground level's tabulated quadrupole moment Q of +547 mb (Stone, IAEA, INDC(NDS)-0833, 2021).", "At Au the isomer shift comes out as +3.32 mm/s.", "At Au the calculation gives a contact hyperfine field of −1.3 T, counted as positive along the crystal's net spin moment.", "By Löwdin's projections in the DFT code, Au's d orbitals hold 9.67 electrons, and dxy + dx²−y² − (dxz + dyz)/2 − dz² is −0.04, with z along the axis of Vzz. These counts move charge from anions to cations, so they compare only between sites with like neighbours, and to about 0.03 electron. A positive imbalance makes Vzz more positive, but uneven p orbitals, which aren't counted, often outweigh it.", "The isomer shift is against a source in Pt, from the density at the nucleus by a straight line that is fitted to the measured shifts of 12 sites. It misses those by nearly a fifth of their range, so the shift isn't given as a value."]}, "run_times": {"this_property": ["r²SCAN single point with electric field gradients (12 atoms, 864 k-points, spin-polarised): 2.9 min on 4 vCPUs (Intel Xeon).", "r²SCAN single point with electric field gradients on a coarser k-mesh as a check (12 atoms, 500 k-points, spin-polarised): 2.1 min on 4 vCPUs (Intel Xeon).", "r²SCAN single point (12 atoms, 1,024 k-points, spin-polarised): 32 s on 16 vCPUs (AMD EPYC).", "Together these used 28 vCPU-minutes."]}}